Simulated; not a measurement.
{"formula": "Ca3YV4O12", "space_group": "Pm", "property": "magnetic moments under pressure", "method": {"name": "r²SCAN+U (U = 1 eV on V), from cells of slightly less and more volume with the shape and atoms relaxed, at 0 K", "program": "dft", "known_error": "In our tests of r²SCAN on three strongly magnetic metals, the net moment's fall with pressure was within 12% of the measured one in two of them, but three times too small in YFe₂, and in 29 crystals whose d ln m/d ln V was 1 or more, another meta-GGA found no magnetic order in half, and typically differed by a factor of two in the rest."}, "notes": ["The remaining notes are on the crystal's structure and ground state.", "r²SCAN+U can choose the wrong magnetic order, or give one to a crystal that really has none.", "A U can give moments to a compound with one d electron that really has none, as it does the metal SrVO₃, and VO₂, whose ions really pair."], "caution": "The crystal's structure or ground state is in some doubt; see the notes after the results.", "values": {"log_moment_slope_with_log_volume": 0.53, "hydrostatic_bulk_modulus_GPa": 194}, "structure": {"cell": {"a": 5.288, "b": 7.635, "c": 5.374, "beta": 90.23}, "sites": [["Ca", "1a", 0, 0, 0], ["Ca", "1a", 0.485, 0, 0.497], ["Ca", "1b", 0.5034, 0.5, 0.5844], ["Y", "1b", 0.982, 0.5, 0.0937], ["V", "2c", 0.4904, 0.2476, 0.0382], ["V", "2c", 0.9955, 0.2477, 0.5413], ["O", "1a", 0.5699, 0, 0.0636], ["O", "1a", 0.9156, 0, 0.5639], ["O", "1b", 0.0715, 0.5, 0.5132], ["O", "1b", 0.4012, 0.5, 0.0203], ["O", "2c", 0.1939, 0.2146, 0.2545], ["O", "2c", 0.2948, 0.2109, 0.7566], ["O", "2c", 0.6998, 0.2949, 0.3189], ["O", "2c", 0.7973, 0.2959, 0.8299]], "relaxed_in": "r²SCAN+U (U = 1 eV on V)", "starting_structure": "a guess, made by putting other elements into another crystal's structure, and relaxing or resizing it with learned potentials"}, "ground_state": {"method": "r²SCAN+U", "program": "dft", "energy_above_hull_meV_per_atom": 1, "magnetic_order": "antiferromagnetic"}, "notes_on_the_results": {"notes": ["With 2% less and more volume (steps of 0.02 in ln V), and the shape and atoms relaxed, in the same magnetic order, the pressure changes by +4.06 and −3.70 GPa, which is a bulk modulus of 194 GPa. Each 1% of volume changes a by 0.32%, b by 0.36% and c by 0.31%, and the angles too.", "The integral of the spin density's size, which is 0.28 μB per atom, changes by −1.05% when squeezed and by +1.07% when stretched, so d ln m/d ln V is 0.53.", "The remaining notes are on the crystal's structure and ground state.", "Against the structure on which the magnetic orders were first compared, the lowest one's relaxation strains the crystal by up to 1.4% and shifts atoms by up to 0.05 Å.", "The crystal comes out as a metal with its U, which suits insulators: a U favours moments, and an order of charges or orbitals that would open a gap can be missed."]}, "run_times": {"this_property": ["r²SCAN+U relaxation in a fixed cell, 7 runs (20 atoms, 420 k-points, spin-polarised): from 3.1 min (3 steps) to 6.8 min (6 steps) on 16 vCPUs (AMD EPYC), summing to 34 min."]}}